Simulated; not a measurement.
{"formula": "LiTl3Br4", "space_group": "Pmn2_1", "property": "electric field gradients and quadrupole couplings", "method": {"name": "r²SCAN+rVV10", "program": "dft", "known_error": "In our tests on 74 crystals, 83 quadrupole couplings of various elements lay typically 10% from the measured ones, and within 25% four times in five, though small ones can be far off."}, "notes": ["The gradients are for atoms at rest. Vzz is the tensor's principal value of largest size. A coupling is the size of eQVzz/h, for the isotope's tabulated quadrupole moment Q (Stone, IAEA, INDC(NDS)-0833, 2021). A site's number counts its element's sites in the structure's order.", "Spin–orbit coupling is left out, which can move the gradients at and beside Tl. In our tests it moved some heavy elements' by next to nothing, and Bi's in Bi₂Se₃ by over half.", "We haven't compared a gradient at Tl1 and Tl2 with measurement, so the known error doesn't cover it.", "The remaining notes are on the crystal's structure and ground state.", "Without spin–orbit coupling, the gap in r²SCAN+rVV10 of a halide of Tl or Pb is typically about 10% too narrow.", "With spin–orbit coupling a gap in r²SCAN+rVV10 is usually too narrow, so it needn't be nearer the real one than the gap without."], "structure": {"cell": {"a": 9.061, "b": 9.72, "c": 6.432}, "sites": [["Li", "2a", 0, 0.2157, 0], ["Tl", "2a", 0, 0.9115, 0.4376], ["Tl", "4b", 0.1891, 0.6536, 0.9255], ["Br", "2a", 0, 0.2428, 0.4025], ["Br", "2a", 0, 0.9602, 0.9384], ["Br", "4b", 0.248, 0.3287, 0.9192]], "relaxed_in": "r²SCAN+rVV10", "starting_structure": "a calculated one from the Alexandria database"}, "values": {"sites": {"Li": {"Vzz_1e21_V_per_m2": 0.047, "asymmetry": 0.15, "isotope": "7Li", "quadrupole_coupling_size_MHz": 0.045, "highest_NQR_line_MHz": 0.023}, "Tl1": {"Vzz_1e21_V_per_m2": 9.69, "asymmetry": 0.23}, "Tl2": {"Vzz_1e21_V_per_m2": -7.4, "asymmetry": 0.13}, "Br1": {"Vzz_1e21_V_per_m2": 10.6, "asymmetry": 0.57, "Vzz_axis": "along a", "isotope": "79Br", "quadrupole_coupling_size_MHz": 79.1, "highest_NQR_line_MHz": 41.6}, "Br2": {"Vzz_1e21_V_per_m2": -5.02, "asymmetry": 0.3, "Vzz_axis": "along a", "isotope": "79Br", "quadrupole_coupling_size_MHz": 37.5, "highest_NQR_line_MHz": 19.0}, "Br3": {"Vzz_1e21_V_per_m2": -3.4, "asymmetry": 0.18, "Vzz_axis": "at 27° to its shortest bond (to Li)", "isotope": "79Br", "quadrupole_coupling_size_MHz": 25.4, "highest_NQR_line_MHz": 12.7}}}, "ground_state": {"method": "r²SCAN+rVV10", "program": "dft", "energy_above_hull_meV_per_atom": 95, "magnetic_order": "none"}, "notes_on_the_results": {"notes": ["By Löwdin's projections, Br1's p orbital along the axis of Vzz holds 1.71 electrons, and the two across it 1.86 each on average; Br2's p orbital along the axis of Vzz holds 1.89 electrons, and the two across it 1.81 each on average; Br3's p orbital along the axis of Vzz holds 1.88 electrons, and the two across it 1.79 each on average. These counts move charge from anions to cations, so they compare only between sites with like neighbours, and to about 0.03 electron. In our tests an imbalance of under 0.2 electron followed the gradient poorly."]}, "run_times": {"this_property": ["r²SCAN+rVV10 single point with electric field gradients (16 atoms, 72 k-points): 15 s on 16 vCPUs (Intel Xeon).", "r²SCAN+rVV10 single point (16 atoms, 72 k-points): 24 s on 16 vCPUs (Intel Xeon).", "Together these used 10 vCPU-minutes."]}}